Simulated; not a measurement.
{"formula": "YbCd4O(BO3)3", "space_group": "Cm", "property": "electric field gradients and quadrupole couplings", "method": {"name": "r²SCAN", "program": "dft", "known_error": "In our tests on 74 crystals, none a known magnet or with a U, 83 quadrupole couplings lay typically 10% from the measured ones, but small ones can be far off, and in four salts with nearly degenerate d orbitals Fe's Mössbauer splittings were mostly 1.6 to 3 times too large."}, "notes": ["The gradients are for atoms at rest. Vzz is the tensor's principal value of largest size. A coupling is the size of eQVzz/h, for the isotope's tabulated quadrupole moment Q (Stone, IAEA, INDC(NDS)-0833, 2021). A site's number counts its element's sites in the structure's order.", "Spin–orbit coupling is left out, which can move the gradients at and beside Yb. In our tests it moved some heavy elements' by next to nothing, and Bi's in Bi₂Se₃ by over half.", "The gradients are those of the magnetic state, whose order, uneven filling of the orbitals or slight distortion can give a site a gradient or an asymmetry that the structure's symmetry forbids. Where it makes a site's atoms differ, the largest is given. An NQR line leaves out the hyperfine field of that order, which would split it.", "The remaining notes are on the crystal's structure and ground state.", "r²SCAN binds trivalent Yb too weakly, by about 0.6 eV for each Yb atom beyond its usual error, and divalent YbCl₂ by 0.4, in our tests against measurement. It also puts Yb's filled 4f levels too high, which narrows the gap of a compound of divalent Yb or closes it.", "Beside the open 4f shell of trivalent Ce, Eu or Yb, the gap in r²SCAN usually opens at the 4f levels, and was 4 to 8 times too narrow in our tests on five oxides.", "r²SCAN can choose the wrong magnetic order, or give one to a crystal that really has none."], "caution": "Some of these results are doubtful; see the notes after them.", "values": {"sites": {"Yb": {"Vzz_1e21_V_per_m2": null}, "Cd1": {"Vzz_1e21_V_per_m2": 4.48, "asymmetry": 0.78}, "Cd2": {"Vzz_1e21_V_per_m2": -2.78, "asymmetry": 0.97}, "B1": {"Vzz_1e21_V_per_m2": 2.76, "asymmetry": 0.03, "Vzz_axis": "at 90° to its shortest bond (to O)", "isotope": "11B", "quadrupole_coupling_size_MHz": 2.71, "highest_NQR_line_MHz": 1.36}, "B2": {"Vzz_1e21_V_per_m2": 2.75, "asymmetry": 0.11, "Vzz_axis": "at 89° to its shortest bond (to O)", "isotope": "11B", "quadrupole_coupling_size_MHz": 2.7, "highest_NQR_line_MHz": 1.35}, "O1": {"Vzz_1e21_V_per_m2": -7.43, "asymmetry": 0.62, "isotope": "17O", "quadrupole_coupling_size_MHz": 4.6, "highest_NQR_line_MHz": 1.3}, "O2": {"Vzz_1e21_V_per_m2": -3.42, "asymmetry": 0.11, "isotope": "17O", "quadrupole_coupling_size_MHz": 2.12, "highest_NQR_line_MHz": 0.633}, "O3": {"Vzz_1e21_V_per_m2": -4.32, "asymmetry": 0.92, "isotope": "17O", "quadrupole_coupling_size_MHz": 2.67, "highest_NQR_line_MHz": 0.716}, "O4": {"Vzz_1e21_V_per_m2": -6.77, "asymmetry": 0.28, "isotope": "17O", "quadrupole_coupling_size_MHz": 4.19, "highest_NQR_line_MHz": 1.24}, "O5": {"Vzz_1e21_V_per_m2": -4.42, "asymmetry": 0.71, "isotope": "17O", "quadrupole_coupling_size_MHz": 2.74, "highest_NQR_line_MHz": 0.759}, "O6": {"Vzz_1e21_V_per_m2": 4.65, "asymmetry": 0.96, "isotope": "17O", "quadrupole_coupling_size_MHz": 2.88, "highest_NQR_line_MHz": 0.767}}}, "structure": {"cell": {"a": 7.906, "b": 15.739, "c": 3.457, "beta": 99.87}, "sites": [["Yb", "2a", 0.0018, 0, -0.0031], ["Cd", "4b", 0.14, 0.3886, 0.3328], ["Cd", "4b", 0.2597, 0.1842, 0.6303], ["B", "2a", 0.3664, 0, 0.7036], ["B", "4b", 0.4497, 0.3046, 0.083], ["O", "2a", 0.1915, 0, 0.5821], ["O", "2a", 0.8273, 0, 0.4238], ["O", "4b", 0.0851, 0.14, 0.0646], ["O", "4b", 0.2875, 0.3236, 0.8879], ["O", "4b", 0.4531, 0.0761, 0.7637], ["O", "4b", 0.4759, 0.2328, 0.3088]], "relaxed_in": "r²SCAN", "starting_structure": "a measured one from the Crystallography Open Database"}, "ground_state": {"method": "r²SCAN", "program": "dft", "energy_above_hull_meV_per_atom": 5, "magnetic_order": "ferromagnetic", "kind_of_order_is_decided_in_this_method": false}, "notes_on_the_results": {"notes": ["In 10²¹ V/m², Vzz comes out as −10.7 (asymmetry 0.24) at Yb. That isn't given as a value, since the f shell may be partly filled, and this calculation can't be relied on for which of its orbitals are filled.", "By Löwdin's projections, B1's p orbital along the axis of Vzz holds 0.55 electrons, and the two across it 0.64 each on average; B2's p orbital along the axis of Vzz holds 0.57 electrons, and the two across it 0.65 each on average. These counts move charge from anions to cations, so they compare only between sites with like neighbours, and to about 0.03 electron. In our tests an imbalance of under 0.2 electron followed the gradient poorly.", "Where the asymmetry is near 1, Vzz's sign and axis say little.", "The remaining notes are on the crystal's structure and ground state.", "The magnetic order is undecided, since the lowest states are too close to rank with confidence."]}, "run_times": {"this_property": ["r²SCAN single point with electric field gradients (18 atoms, 192 k-points, spin-polarised): 97 s on 16 vCPUs (AMD EPYC).", "r²SCAN single point (18 atoms, 192 k-points, spin-polarised): 2.4 min on 16 vCPUs (AMD EPYC).", "Together these used 64 vCPU-minutes."]}}